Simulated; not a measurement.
{"material": "C2/m Nb₂Se(001) on Pm-3m FeNi₃(100)", "family": "joints between two conductors", "design": {"substrate": "FeNi3", "film": "Nb2Se", "fit": 1}, "method": "One abrupt interface between two stoichiometric slabs in vacuum, at 0 K, with the film strained to the substrate. Indices are on the axes of each space group's standard setting. Each crystal was relaxed beforehand in r²SCAN+rVV10 in VASP. The learned potential PET-MAD ranked its faces and endings, and with D3 chose the arrangement, and but for magnetic metals and some other magnets set the film's thinning and inner displacements and each slab's far face, which DFT holds as they are. r²SCAN+rVV10 in our DFT code (PAW, 480 eV, dipole correction) relaxed up to 6 Å on each side of the interface, and the same atoms of each slab alone, for up to three pairs of endings. The values are those of the pair with the highest work of separation less the cost of its two cuts, which is the potential's less what the bare slabs gain in DFT.", "check_against_measurements": {"summary": "The works were compared with published values for 30 pairs. The 6 pairs of solid elements, whose values rest on estimated surface energies, were 0.27 J/m² off (root mean square), but the 24 of a metal on a carbide, nitride or boride, mostly measured as liquid drops and then raised by 28% (the median by which the solid metals' calculated surface energies exceed their liquids' measured surface tensions), were 1.3 J/m² too high on average, and their differences hardly beat predicting none (1.15 against 1.26 J/m²). The work functions of 41 faces, nearly all of elements, were 0.31 eV off, and 0.11 eV too low on average. Works between other compounds, and the distance, are unchecked. About a fifth of the library was added after this comparison: most of its magnets, ordered alloys and semimetals, every crystal of over 24 atoms, and those with Pr, Nd or a noble gas.", "properties": {"work of separation": {"bar": "missed, with an error in a change of 1.18 J/m², against a bar of 0.45 and 1.44 for predicting no change", "least_change_taken_as_resolved": "1.45 J/m²"}, "contact potential": {"bar": "missed, with an error in a change of 0.41 eV, against a bar of 0.30 and 0.82 for predicting no change", "least_change_taken_as_resolved": "0.45 eV"}}}, "warnings": ["Nothing tests how far the two crystals would react in time, or whether this interface could be grown. Other faces, endings or oxygen contents can give very different values."], "substrate": {"formula": "FeNi3", "space_group": "Pm-3m", "lattice_lengths_A": [3.505, 3.505, 3.505], "face": "(100)", "cells_in_the_ending": 1, "outer_planes_before_relaxing": "Ni₂, FeNi at 1.8 Å", "on_the_relaxed_bare_face": "each element's outermost atom lies at a depth of 0.0 Å for Ni and 1.6 Å for Fe", "bare_work_function_eV": 4.8}, "film": {"formula": "Nb2Se", "space_group": "C2/m", "lattice_lengths_A": [13.995, 3.426, 9.312], "face": "(001)", "cells_in_the_ending": 1, "outer_planes_before_relaxing": "NbSe, Se at 0.6 Å, Nb₂ at 2.3 Å, Nb at 2.6 Å", "on_the_relaxed_bare_face": "each element's outermost atom lies at a depth of 0.0 Å for Se and 0.2 Å for Nb", "note": "The lattice lengths are the unstrained crystal's, and the bare levels the strained film's.", "bare_work_function_eV": 3.67}, "fit": "2 cells of Nb₂Se(001) on 4 of FeNi₃(100), with [010] along [010], in 49.1 Å² and 112 atoms; the film is strained by +2.3% and +0.2% in the plane and −1.0% along its normal", "values": {"work_of_separation_J_per_m2": 2.33, "shortest_distance_across_A": 2.4, "contact_potential_eV": -1.13}, "standard_errors": {}, "definitions": {"work_of_separation_J_per_m2": "The energy to part the interface into two relaxed slabs, with the film still strained.", "shortest_distance_across_A": "The shortest distance between an atom of the substrate and one of the film.", "contact_potential_eV": "The film's work function less the substrate's, on the bare faces that join."}, "search": ["the learned potential PET-MAD, with D3's dispersion, relaxed 32 placings of 2 pairs of endings, and has a work of separation of 2.67 J/m² for this one", "FeNi₃ ends, before relaxing and in one cell of its face, in Ni₂, FeNi at 1.8 Å", "Nb₂Se ends, before relaxing and in one cell of its face, in NbSe, Se at 0.6 Å, Nb₂ at 2.3 Å, Nb at 2.6 Å", "the potential has no spin, and was given Cr in place of Fe", "in the search, ferromagnetic FeNi₃ kept its bulk's structure throughout"], "other_endings": ["in the same DFT with FeNi₃ ending in FeNi, Ni₂ at 1.8 Å, which ranks 0.24 J/m² behind: contact potential −1.18 eV and work of separation 2.11 J/m², with a bare work function of 4.84 eV for FeNi₃ and Se–Fe nearest across (its joined cell's furthest atom, of Ni, moved 0.20 Å)"], "bonding": "shortest distance across 2.40 Å (Nb–Ni, the film's atom first); contacts within 1.17 times their covalent radii and 0.7 Å of both atoms' shortest: Nb–Ni 12.2 per nm² at 2.40–2.85 Å, Se–Ni 12.2 per nm² at 2.42–2.59 Å", "structure": {"cell_A": [[3.505, 0.0, 0.0], [0.0, 14.018, 0.0], [0.0, 0.0, 44.8]], "symbols": "Fe Ni Ni Ni Fe Ni Ni Ni Fe Ni Ni Ni Fe Ni Ni Ni Fe Ni Ni Ni Fe Ni Ni Ni Fe Ni Ni Ni Fe Ni Ni Ni Fe Ni Ni Ni Fe Ni Ni Ni Fe Ni Ni Ni Fe Ni Ni Ni Fe Ni Ni Ni Fe Ni Ni Ni Fe Ni Ni Ni Fe Ni Ni Ni Nb Se Se Nb Nb Nb Nb Nb Nb Se Se Nb Nb Se Se Nb Nb Nb Nb Nb Nb Se Se Nb Nb Se Se Nb Nb Nb Nb Nb Nb Se Se Nb Nb Se Se Nb Nb Nb Nb Nb Nb Se Se Nb", "substrate_atoms": 64, "positions_from_the_learned_potential_A": [[0.0, 0.0, 7.26], [1.75, 1.75, 7.26], [0.0, 1.75, 9.01], [1.75, 0.0, 9.01], [0.0, 0.0, 10.76], [1.75, 1.75, 10.76], [0.0, 1.75, 12.51], [1.75, 0.0, 12.51], [0.0, 0.0, 14.27], [1.75, 1.75, 14.27], [0.0, 1.75, 16.02], [1.75, 0.0, 16.02], [0.0, 0.0, 17.77], [1.75, 1.75, 17.77], [0.0, 1.75, 19.52], [1.75, 0.0, 19.52], [0.0, 3.5, 7.26], [1.75, 5.26, 7.26], [0.0, 5.26, 9.01], [1.75, 3.5, 9.01], [0.0, 3.5, 10.76], [1.75, 5.26, 10.76], [0.0, 5.26, 12.51], [1.75, 3.5, 12.51], [0.0, 3.5, 14.27], [1.75, 5.26, 14.27], [0.0, 5.26, 16.02], [1.75, 3.5, 16.02], [0.0, 3.5, 17.77], [1.75, 5.26, 17.77], [0.0, 5.26, 19.52], [1.75, 3.5, 19.52], [0.0, 7.01, 7.26], [1.75, 8.76, 7.26], [0.0, 8.76, 9.01], [1.75, 7.01, 9.01], [0.0, 7.01, 10.76], [1.75, 8.76, 10.76], [0.0, 8.76, 12.51], [1.75, 7.01, 12.51], [0.0, 7.01, 14.27], [1.75, 8.76, 14.27], [0.0, 8.76, 16.02], [1.75, 7.01, 16.02], [0.0, 7.01, 17.77], [1.75, 8.76, 17.77], [0.0, 8.76, 19.52], [1.75, 7.01, 19.52], [0.0, 10.51, 7.26], [1.75, 12.27, 7.26], [0.0, 12.27, 9.01], [1.75, 10.51, 9.01], [0.0, 10.51, 10.76], [1.75, 12.27, 10.76], [0.0, 12.27, 12.51], [1.75, 10.51, 12.51], [0.0, 10.51, 14.27], [1.75, 12.27, 14.27], [0.0, 12.27, 16.02], [1.75, 10.51, 16.02], [0.0, 10.51, 17.77], [1.75, 12.27, 17.77], [0.0, 12.27, 19.52], [1.75, 10.51, 19.52], [2.63, 8.36, 37.31], [0.88, 10.34, 37.54], [0.88, 6.37, 37.13], [2.63, 11.1, 35.54], [0.88, 8.66, 35.3], [2.63, 6.36, 35.11], [0.88, 11.0, 33.22], [2.63, 8.76, 33.05], [0.88, 6.3, 32.82], [2.63, 10.99, 31.25], [2.63, 7.05, 30.87], [0.88, 9.02, 30.72], [2.64, 7.93, 28.4], [0.88, 9.9, 28.25], [0.88, 5.96, 27.88], [2.63, 10.65, 26.3], [0.88, 8.2, 26.07], [2.64, 5.96, 25.92], [0.92, 10.57, 23.98], [2.71, 8.31, 23.84], [0.94, 5.88, 23.63], [2.69, 10.6, 21.94], [2.71, 6.51, 21.67], [1.05, 8.57, 21.6], [0.88, 1.35, 37.31], [2.63, 3.33, 37.54], [2.63, 13.38, 37.13], [0.88, 4.1, 35.54], [2.63, 1.65, 35.3], [0.88, 13.37, 35.11], [2.63, 3.99, 33.22], [0.88, 1.75, 33.05], [2.63, 13.31, 32.82], [0.88, 3.98, 31.25], [0.88, 0.04, 30.87], [2.63, 2.01, 30.72], [0.88, 0.92, 28.4], [2.63, 2.9, 28.25], [2.64, 12.97, 27.88], [0.88, 3.64, 26.3], [2.64, 1.19, 26.07], [0.88, 12.96, 25.92], [2.59, 3.56, 23.98], [0.8, 1.31, 23.85], [2.57, 12.89, 23.63], [0.81, 3.59, 21.94], [0.79, 13.52, 21.67], [2.46, 1.57, 21.6]], "relaxed_positions_A": [[0.0, 0.0, 7.26], [1.75, 1.75, 7.26], [0.0, 1.75, 9.01], [1.75, 0.0, 9.01], [0.0, 0.0, 10.76], [1.75, 1.75, 10.76], [0.0, 1.75, 12.51], [1.75, 0.0, 12.51], [0.0, 0.0, 14.27], [1.75, 1.75, 14.27], [0.01, 1.76, 16.01], [1.76, -0.0, 16.02], [0.0, -0.03, 17.78], [1.78, 1.76, 17.74], [0.05, 1.74, 19.4], [1.77, 0.02, 19.48], [0.0, 3.5, 7.26], [1.75, 5.26, 7.26], [0.0, 5.26, 9.01], [1.75, 3.5, 9.01], [0.0, 3.5, 10.76], [1.75, 5.26, 10.76], [0.0, 5.26, 12.51], [1.75, 3.5, 12.51], [0.0, 3.5, 14.27], [1.75, 5.26, 14.27], [-0.01, 5.25, 16.02], [1.75, 3.51, 16.02], [-0.01, 3.53, 17.82], [1.73, 5.24, 17.79], [-0.02, 5.26, 19.52], [1.74, 3.46, 19.57], [0.0, 7.01, 7.26], [1.75, 8.76, 7.26], [0.0, 8.76, 9.01], [1.75, 7.01, 9.01], [0.0, 7.01, 10.76], [1.75, 8.76, 10.76], [0.0, 8.76, 12.51], [1.75, 7.01, 12.51], [0.0, 7.01, 14.27], [1.75, 8.76, 14.27], [-0.01, 8.77, 16.01], [1.75, 7.0, 16.02], [-0.0, 6.98, 17.78], [1.73, 8.77, 17.74], [-0.05, 8.75, 19.4], [1.73, 7.03, 19.48], [0.0, 10.51, 7.26], [1.75, 12.27, 7.26], [0.0, 12.27, 9.01], [1.75, 10.51, 9.01], [0.0, 10.51, 10.76], [1.75, 12.27, 10.76], [0.0, 12.27, 12.51], [1.75, 10.51, 12.51], [0.0, 10.51, 14.27], [1.75, 12.27, 14.27], [0.01, 12.26, 16.02], [1.75, 10.51, 16.02], [0.01, 10.54, 17.82], [1.77, 12.25, 17.79], [0.02, 12.27, 19.52], [1.76, 10.47, 19.57], [2.63, 8.36, 37.29], [0.88, 10.34, 37.52], [0.88, 6.37, 37.11], [2.63, 11.11, 35.52], [0.88, 8.67, 35.27], [2.63, 6.36, 35.09], [0.88, 11.0, 33.2], [2.63, 8.76, 33.03], [0.88, 6.31, 32.8], [2.63, 10.99, 31.23], [2.63, 7.05, 30.85], [0.88, 9.03, 30.7], [2.63, 7.93, 28.38], [0.88, 9.91, 28.23], [0.88, 5.97, 27.86], [2.63, 10.66, 26.28], [0.88, 8.2, 26.05], [2.63, 5.97, 25.89], [0.89, 10.55, 23.97], [2.67, 8.31, 23.82], [0.94, 5.87, 23.62], [2.65, 10.6, 21.94], [2.7, 6.52, 21.64], [1.0, 8.57, 21.56], [0.88, 1.35, 37.29], [2.63, 3.33, 37.52], [2.63, 13.38, 37.11], [0.87, 4.1, 35.52], [2.63, 1.66, 35.27], [0.88, 13.37, 35.09], [2.63, 3.99, 33.2], [0.88, 1.75, 33.03], [2.63, 13.31, 32.8], [0.88, 3.98, 31.23], [0.88, 0.04, 30.85], [2.63, 2.02, 30.7], [0.88, 0.92, 28.38], [2.63, 2.9, 28.23], [2.63, 12.98, 27.86], [0.88, 3.65, 26.28], [2.63, 1.19, 26.05], [0.88, 12.98, 25.89], [2.62, 3.55, 23.97], [0.84, 1.3, 23.82], [2.57, 12.88, 23.62], [0.86, 3.59, 21.94], [0.81, 13.53, 21.64], [2.51, 1.56, 21.56]], "largest_force_eV_per_A": 0.041}, "run_times": ["structure search with the learned potential PET-MAD and D3 (112 atoms): 153 s on 16 vCPUs (AMD EPYC).", "r²SCAN+rVV10 relaxation of a slab in our DFT code, 5 runs (48 to 112 atoms): 99 to 2,839 s each on 16 vCPUs (AMD EPYC, Intel Xeon).", "r²SCAN+rVV10 single point of a slab in our DFT code, 2 runs (112 atoms): 426 to 577 s each on 60 vCPUs (Intel Xeon).", "r²SCAN+rVV10 single point of a slab in our DFT code, 3 runs (48 to 64 atoms): 57 to 83 s each on 16 vCPUs (AMD EPYC)."]}